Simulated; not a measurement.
{"formula": "K3Mo2Br9", "space_group": "P6_3/m", "property": "infrared spectrum", "method": {"name": "r²SCAN+U+rVV10 (U = 2.7 eV on Mo), from the harmonic vibrations at Γ and the Born charges, with those charges from Berry phases, and with the electronic permittivity in HSE06", "program": "dft", "known_error": "In our tests of r²SCAN on 200 measured infrared and Raman lines of 41 crystals, half of the frequencies were within 1.6% and nine in ten within 7%, soft ones worst, but no intensity was compared with a measurement; none of those tests was on a magnet."}, "notes": ["By symmetry, the optical modes are 7Ag + 6E1g + 8E2g, seen in Raman spectra alone; 6Au + 7E1u, seen in infrared spectra alone; and 7Bg + 7Bu + 6E2u, seen in neither.", "Only a few kinds of bond are examined in naming a mode's motion, so it may also stretch others.", "The magnetic order has less symmetry than the atoms, and the modes are averaged over its domains, so any splitting that it causes is left out.", "The lines are at their harmonic, transverse frequencies. Stability away from Γ wasn't calculated. Intensities are areas, averaged over directions and for a mole of the formula as it's written. A relative one has the largest as 100, and is null where symmetry forbids the line. Brackets give the direction of the field that is absorbed. Only the main shares of the kinetic energy are given.", "The remaining notes are on the crystal's structure and ground state.", "r²SCAN+U+rVV10 can choose the wrong magnetic order, or give one to a crystal that really has none."], "caution": "Some of these results are doubtful; see the notes after them.", "structure": {"cell": {"a": 7.373, "c": 18.609}, "sites": [["K", "2a", 0, 0, 0.25], ["K", "4f", "1/3", "2/3", 0.0567], ["Mo", "4f", "1/3", "2/3", 0.6623], ["Br", "6h", -0.0044, 0.4497, 0.25], ["Br", "12i", 0.1146, 0.3366, 0.5868]], "relaxed_in": "r²SCAN+U+rVV10 (U = 2.7 eV on Mo)", "starting_structure": "a measured one from the Crystallography Open Database"}, "values": {"infrared_active_lines": 13, "strongest_line_cm-1": 245, "its_intensity_km_per_mol": 348, "total_intensity_km_per_mol": 1017, "highest_polar_longitudinal_frequency_cm-1": 259, "lines": [{"frequency_cm-1": 6, "symmetry": "E2u", "relative_intensity": null, "raman_active": false, "kinetic_energy": "Br 80%", "motion": "turns Mo₂Br₉ groups"}, {"frequency_cm-1": 21, "symmetry": "Au (∥ c)", "relative_intensity": 10, "raman_active": false, "kinetic_energy": "K 95%"}, {"frequency_cm-1": 24, "symmetry": "E2g", "relative_intensity": null, "raman_active": true, "kinetic_energy": "Br 70%, Mo 22%", "motion": "shifts Mo₂Br₉ groups"}, {"frequency_cm-1": 27, "symmetry": "E1g", "relative_intensity": null, "raman_active": true, "kinetic_energy": "Br 90%", "motion": "turns Mo₂Br₉ groups"}, {"frequency_cm-1": 29, "symmetry": "Bg", "relative_intensity": null, "raman_active": false, "kinetic_energy": "K 80%, Br 18%"}, {"frequency_cm-1": 41, "symmetry": "Bg", "relative_intensity": null, "raman_active": false, "kinetic_energy": "Br 53%, K 24%, Mo 23%", "motion": "shifts Mo₂Br₉ groups"}, {"frequency_cm-1": 42, "symmetry": "Ag", "relative_intensity": null, "raman_active": true, "kinetic_energy": "Br 96%", "motion": "turns Mo₂Br₉ groups"}, {"frequency_cm-1": 44, "symmetry": "E1u (⊥ c)", "relative_intensity": 0, "raman_active": false, "kinetic_energy": "Br 81%, K 17%", "motion": "bends Mo₂Br₉ groups"}, {"frequency_cm-1": 45, "symmetry": "E2g", "relative_intensity": null, "raman_active": true, "kinetic_energy": "Br 94%", "motion": "bends Mo₂Br₉ groups"}, {"frequency_cm-1": 48, "symmetry": "Bu", "relative_intensity": null, "raman_active": false, "kinetic_energy": "Br 99%", "motion": "turns Mo₂Br₉ groups"}, {"frequency_cm-1": 53, "symmetry": "Bu", "relative_intensity": null, "raman_active": false, "kinetic_energy": "Br 69%, K 20%", "motion": "bends Mo₂Br₉ groups"}, {"frequency_cm-1": 59, "symmetry": "Bg", "relative_intensity": null, "raman_active": false, "kinetic_energy": "Br 94%", "motion": "bends Mo₂Br₉ groups"}, {"frequency_cm-1": 64, "symmetry": "Au (∥ c)", "relative_intensity": 1, "raman_active": false, "kinetic_energy": "Br 94%", "motion": "bends Mo₂Br₉ groups"}, {"frequency_cm-1": 69, "symmetry": "Ag", "relative_intensity": null, "raman_active": true, "kinetic_energy": "Br 56%, K 35%", "motion": "bends Mo₂Br₉ groups"}, {"frequency_cm-1": 71, "symmetry": "E1g", "relative_intensity": null, "raman_active": true, "kinetic_energy": "Br 61%, K 37%", "motion": "bends Mo₂Br₉ groups"}, {"frequency_cm-1": 75, "symmetry": "E2g", "relative_intensity": null, "raman_active": true, "kinetic_energy": "K 55%, Br 45%"}, {"frequency_cm-1": 77, "symmetry": "E2u", "relative_intensity": null, "raman_active": false, "kinetic_energy": "Br 82%, K 17%", "motion": "bends Mo₂Br₉ groups"}, {"frequency_cm-1": 79, "symmetry": "E1u (⊥ c)", "relative_intensity": 28, "raman_active": false, "kinetic_energy": "Br 48%, K 47%"}, {"frequency_cm-1": 82, "symmetry": "Ag", "relative_intensity": null, "raman_active": true, "kinetic_energy": "Br 85%", "motion": "bends Mo₂Br₉ groups"}, {"frequency_cm-1": 83, "symmetry": "Au (∥ c)", "relative_intensity": 22, "raman_active": false, "kinetic_energy": "K 67%, Br 31%"}, {"frequency_cm-1": 84, "symmetry": "Bg", "relative_intensity": null, "raman_active": false, "kinetic_energy": "K 77%, Br 21%"}, {"frequency_cm-1": 84, "symmetry": "E1u (⊥ c)", "relative_intensity": 22, "raman_active": false, "kinetic_energy": "K 54%, Br 42%"}, {"frequency_cm-1": 85, "symmetry": "Bu", "relative_intensity": null, "raman_active": false, "kinetic_energy": "Br 100%", "motion": "bends Mo₂Br₉ groups"}, {"frequency_cm-1": 86, "symmetry": "E2g", "relative_intensity": null, "raman_active": true, "kinetic_energy": "K 58%, Br 35%"}, {"frequency_cm-1": 86, "symmetry": "E2u", "relative_intensity": null, "raman_active": false, "kinetic_energy": "K 52%, Br 35%"}, {"frequency_cm-1": 91, "symmetry": "Ag", "relative_intensity": null, "raman_active": true, "kinetic_energy": "Br 48%, K 47%"}, {"frequency_cm-1": 94, "symmetry": "E1g", "relative_intensity": null, "raman_active": true, "kinetic_energy": "Br 53%, K 33%", "motion": "bends Mo₂Br₉ groups"}, {"frequency_cm-1": 104, "symmetry": "E1u (⊥ c)", "relative_intensity": 11, "raman_active": false, "kinetic_energy": "Br 54%, K 45%"}, {"frequency_cm-1": 105, "symmetry": "Bg", "relative_intensity": null, "raman_active": false, "kinetic_energy": "Br 84%", "motion": "bends Mo₂Br₉ groups"}, {"frequency_cm-1": 105, "symmetry": "Au (∥ c)", "relative_intensity": 17, "raman_active": false, "kinetic_energy": "Br 74%, K 20%", "motion": "bends Mo₂Br₉ groups"}, {"frequency_cm-1": 107, "symmetry": "Bu", "relative_intensity": null, "raman_active": false, "kinetic_energy": "Br 46%, K 31%, Mo 24%", "motion": "bends Mo₂Br₉ groups"}, {"frequency_cm-1": 108, "symmetry": "E2g", "relative_intensity": null, "raman_active": true, "kinetic_energy": "Br 54%, K 46%"}, {"frequency_cm-1": 111, "symmetry": "E1g", "relative_intensity": null, "raman_active": true, "kinetic_energy": "Br 65%, K 29%", "motion": "bends Mo₂Br₉ groups"}, {"frequency_cm-1": 112, "symmetry": "E2u", "relative_intensity": null, "raman_active": false, "kinetic_energy": "Br 73%, K 18%", "motion": "bends Mo₂Br₉ groups"}, {"frequency_cm-1": 112, "symmetry": "Ag", "relative_intensity": null, "raman_active": true, "kinetic_energy": "Br 78%, Mo 19%", "motion": "bends Mo₂Br₉ groups"}, {"frequency_cm-1": 115, "symmetry": "E2g", "relative_intensity": null, "raman_active": true, "kinetic_energy": "Br 70%, K 27%", "motion": "bends Mo₂Br₉ groups"}, {"frequency_cm-1": 116, "symmetry": "E1u (⊥ c)", "relative_intensity": 15, "raman_active": false, "kinetic_energy": "Br 71%, K 25%", "motion": "bends Mo₂Br₉ groups"}, {"frequency_cm-1": 116, "symmetry": "Bu", "relative_intensity": null, "raman_active": false, "kinetic_energy": "Br 51%, K 47%"}, {"frequency_cm-1": 133, "symmetry": "E1g", "relative_intensity": null, "raman_active": true, "kinetic_energy": "Br 90%", "motion": "stretches Mo–Br antisymmetrically"}, {"frequency_cm-1": 133, "symmetry": "E2u", "relative_intensity": null, "raman_active": false, "kinetic_energy": "Br 89%", "motion": "stretches Mo–Br antisymmetrically"}, {"frequency_cm-1": 162, "symmetry": "E2g", "relative_intensity": null, "raman_active": true, "kinetic_energy": "Br 98%", "motion": "stretches Mo–Br"}, {"frequency_cm-1": 164, "symmetry": "E1u (⊥ c)", "relative_intensity": 0, "raman_active": false, "kinetic_energy": "Br 98%", "motion": "stretches Mo–Br"}, {"frequency_cm-1": 166, "symmetry": "Au (∥ c)", "relative_intensity": 4, "raman_active": false, "kinetic_energy": "Br 87%", "motion": "stretches Mo–Br"}, {"frequency_cm-1": 169, "symmetry": "Bg", "relative_intensity": null, "raman_active": false, "kinetic_energy": "Br 89%", "motion": "stretches Mo–Br"}, {"frequency_cm-1": 183, "symmetry": "Bu", "relative_intensity": null, "raman_active": false, "kinetic_energy": "Br 98%", "motion": "stretches Mo–Br symmetrically"}, {"frequency_cm-1": 183, "symmetry": "Ag", "relative_intensity": null, "raman_active": true, "kinetic_energy": "Br 97%", "motion": "stretches Mo–Br symmetrically"}, {"frequency_cm-1": 227, "symmetry": "E1g", "relative_intensity": null, "raman_active": true, "kinetic_energy": "Mo 60%, Br 40%", "motion": "stretches Mo–Br antisymmetrically"}, {"frequency_cm-1": 231, "symmetry": "E2u", "relative_intensity": null, "raman_active": false, "kinetic_energy": "Mo 59%, Br 41%", "motion": "stretches Mo–Br antisymmetrically"}, {"frequency_cm-1": 231, "symmetry": "Au (∥ c)", "relative_intensity": 62, "raman_active": false, "kinetic_energy": "Mo 58%, Br 42%", "motion": "stretches Mo–Br"}, {"frequency_cm-1": 242, "symmetry": "E2g", "relative_intensity": null, "raman_active": true, "kinetic_energy": "Mo 65%, Br 35%", "motion": "stretches Mo–Br"}, {"frequency_cm-1": 245, "symmetry": "E1u (⊥ c)", "relative_intensity": 100, "raman_active": false, "kinetic_energy": "Mo 64%, Br 36%", "motion": "stretches Mo–Br"}, {"frequency_cm-1": 249, "symmetry": "Bg", "relative_intensity": null, "raman_active": false, "kinetic_energy": "Mo 58%, Br 41%", "motion": "stretches Mo–Br"}, {"frequency_cm-1": 250, "symmetry": "Bu", "relative_intensity": null, "raman_active": false, "kinetic_energy": "Mo 61%, Br 39%", "motion": "stretches Mo–Br symmetrically"}, {"frequency_cm-1": 251, "symmetry": "Ag", "relative_intensity": null, "raman_active": true, "kinetic_energy": "Mo 60%, Br 40%", "motion": "stretches Mo–Br symmetrically"}]}, "ground_state": {"method": "r²SCAN+U+rVV10", "program": "dft", "energy_above_hull_meV_per_atom": 0, "magnetic_order": "antiferromagnetic"}, "notes_on_the_results": {"notes": ["Those differ slightly, which adds to the error of any difference between the runs, and can by itself fail a check.", "The field's k-mesh was a little too coarse. So HSE06's response is corrected by half of the change that PBEsol+U shows from that mesh to a converged one, since HSE06's electronic permittivity changed by about that share in our tests. Uncorrected, the mean electronic permittivity is 3.33. In our tests HSE06's electronic permittivity was 5% below the measured one in MnO, and 7 to 25% below PBEsol+U's in four oxides.", "The Born charges, as means over directions and each element's atoms, are 1.26 for K, 2.26 for Mo and −0.92 for Br. A line's dipole needn't follow from the mean Born charges, since their principal values run from −1.56 to −0.35 for Br.", "The polar mode at 21 cm⁻¹ is so soft that a small error in the forces would move it far.", "The lowest vibration at Γ, at 6 cm⁻¹, is too near zero to tell whether the crystal would distort.", "The remaining notes are on the crystal's structure and ground state.", "A U works against bonds between atoms of Mo or W, and favours moments in their place. In this crystal, atoms of Mo or W have moments, and their polyhedra share edges or faces. Not all such neighbours really bond. But if these do, their moments, their couplings and the gap may be false, and a form with shorter bonds may be more stable.", "The gap in r²SCAN+U+rVV10 may be too narrow, but a U on Mo or W can also open a gap in a crystal that is really a metal."]}, "run_times": {"this_property": ["r²SCAN+U+rVV10 finite-difference Γ-point phonons with their ground state (56 atoms, 6 k-points, spin-polarised): 18 min on 16 vCPUs (AMD EPYC).", "r²SCAN+U+rVV10 single point with Berry-phase polarisation, 47 runs (56 atoms, 12 k-points, spin-polarised): 24 to 77 s each on 16 vCPUs, summing to 46 min.", "HSE06 single point (56 atoms, 2 k-points, spin-polarised): 44 s on 16 vCPUs (AMD EPYC).", "HSE06 DFPT permittivity and Born charges with their ground state (56 atoms, 2 k-points, spin-polarised): 3.3 h on 32 vCPUs (AMD EPYC).", "PBEsol+U single point, 2 runs (56 atoms, spin-polarised): 14 s (6 k-points) and 40 s (24 k-points) on 16 vCPUs (AMD EPYC).", "PBEsol+U single point with band energies, 2 runs (56 atoms, 24 k-points, spin-polarised): 91 s (bands at 33 k-points) and 1.8 min (bands at 38 k-points) on 16 vCPUs (AMD EPYC).", "PBEsol+U DFPT permittivity and Born charges with their ground state (56 atoms, 2 k-points, spin-polarised): 10 min on 16 vCPUs (AMD EPYC).", "PBEsol+U DFPT permittivity and Born charges with their ground state (56 atoms, 12 k-points, further k-points of its own for the field's response, spin-polarised): 2.7 min on 16 vCPUs (AMD EPYC).", "Together these used 127 vCPU-hours."]}}